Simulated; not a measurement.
{"formula": "Ba3ZnU2O9", "space_group": "P-3m1", "property": "relaxed structure and formation energy", "method": {"name": "r²SCAN+U (U = 1 eV on uranium)", "program": "dft", "known_error": "On oxides and halides of Ce and uranium in our tests, it missed measured formation enthalpies by 0.04 eV per atom on average."}, "notes": ["A learned potential took the relaxation's first steps, and DFT finished it. No distortion of lower symmetry was looked for, except any that an order of spins or orbitals brings, so the crystal may be unstable against one.", "The values with spin–orbit coupling rest on a further run, with no atom moved and the spins started along c. All the others leave it out.", "The hull is built from a list of measured and predicted phases of these elements, in the same method. Most of those were relaxed by a learned potential and then loosely by DFT, which in a few left the potential's cell as it was.", "The energies of the metals with a U, and of O₂, F₂ and Cl₂, each have a shift that is fitted to measured formation enthalpies.", "A label such as Ba1 counts that element's sites, in the structure's order.", "The formation energy is relative to bcc Ba, hcp Zn, uranium's fitted energy and O₂'s fitted energy.", "Our list of phases has no other structure of this formula, so none was compared.", "The moments on uranium are the spins alone, without the orbital moment, which opposes the spin and is usually as large or larger. The real moments on uranium, and their order, may be quite different, or they may vanish.", "Uranium has no stable isotope, so this crystal is radioactive.", "The formation energy isn't corrected for spin–orbit coupling.", "In our tests on UO₂, CeO₂ and CeF₃, the gap in r²SCAN+U was about 1 to 3 eV too narrow (against the measured gaps in Chen and Kaltsoyannis, J. Phys. Chem. C 126, 11426, 2022; Lukens et al., Chemical Science, 2023; and Itoh et al., Journal of Luminescence, 2009).", "With spin–orbit coupling a gap in r²SCAN+U is usually too narrow, so it needn't be nearer the real one than the gap without.", "r²SCAN+U can choose the wrong magnetic order, or give one to a crystal that really has none."], "caution": "Some of these results are doubtful; see the notes after them.", "values": {"formation_energy_eV_per_atom": -3.22, "energy_above_hull_meV_per_atom": 0, "band_gap_eV": 2.6, "gap_is_direct": true, "least_direct_gap_eV": 2.6, "density_g_per_cm3": 7.73, "volume_Å3_per_atom": 15.71, "magnetic_order": "antiferromagnetic", "kind_of_order_is_decided_in_this_method": true, "net_moment_μB_per_formula_unit": 0.0, "band_gap_with_spin_orbit_eV": 2.31, "dimensions_of_bonding": 3, "is_polar": false, "nearest_neighbours_Å": {"U–O": 2.1, "Zn–O": 2.14, "Ba–O": 2.93}, "neighbours": {"Ba1": "12 O (6 at 3.02 and 6 at 3.05 Å) [BaO₁₂ cuboctahedron]", "Ba2": "12 O (3 at 2.93, 6 at 3.02 and 3 at 3.14 Å) [BaO₁₂ cuboctahedron]", "Zn": "6 O at 2.14 Å [ZnO₆ octahedron]", "U": "6 O (3 at 2.10 and 3 at 2.19 Å) [UO₆ octahedron]", "O1": "2 U at 2.19 Å (180° apart) and 4 Ba (2 at 3.02 and 2 at 3.14 Å)", "O2": "1 U at 2.10 Å, 1 Zn at 2.14 Å and 4 Ba (1 at 2.93, 2 at 3.02 and 1 at 3.05 Å)"}, "shortest_distances_of_other_pairs_Å": {"Ba–U": 3.53, "Ba–Zn": 3.66}, "lowest_mixture_of_other_formulas": [{"formula": "Ba2U2O7", "space_group": "Imma", "share_of_atoms": 0.733, "formation_energy_eV_per_atom": -3.538, "structure_is_from": "the Materials Project"}, {"formula": "BaZnO2", "space_group": "P3_121", "share_of_atoms": 0.267, "formation_energy_eV_per_atom": -2.337, "structure_is_from": "the Materials Project"}], "energy_above_that_mixture_meV_per_atom": -3}, "structure": {"cell": {"a": 6.036, "c": 7.469}, "sites": [["Ba", "1a", 0, 0, 0], ["Ba", "2d", "1/3", "2/3", 0.3503], ["Zn", "1b", 0, 0, 0.5], ["U", "2d", "1/3", "2/3", 0.8223], ["O", "3e", 0.5, 0, 0], ["O", "6i", 0.1671, 0.8329, 0.6656]], "relaxed_in": "r²SCAN+U (U = 1 eV on uranium)", "before_relaxation": {"source": "a calculated one from the Alexandria database", "space_group": "P-3m1", "cell": {"a": 6.092, "c": 7.528}, "sites": [["Ba", "1a", 0, 0, 0], ["Ba", "2d", "1/3", "2/3", 0.3506], ["Zn", "1b", 0, 0, 0.5], ["U", "2d", "1/3", "2/3", 0.8241], ["O", "3e", 0.5, 0, 0], ["O", "6i", 0.1683, 0.8317, 0.6673]]}}, "notes_on_the_results": {"notes": ["Through its 12 O, Ba1 shares faces with 6 Ba, 2 Zn and 6 U, and corners with 12 Ba. Through its 12 O, Ba2 shares faces with 6 Ba, 3 Zn and 5 U, and corners with 12 Ba. Through its 6 O, Zn shares faces with 8 Ba, and corners with 6 U. Through its 6 O, U shares faces with 8 Ba, and corners with 3 Zn and 3 U (U–O–U 180°).", "Occupations of the f shells' natural orbitals, out of 1 for each spin, with U = 1 eV on uranium: U, majority 1.00, 0.23 × 3, 0.09, 0.08 × 2 and minority 0.18 × 2, 0.17, 0.09, 0.08 × 2, 0.00. These 5f orbitals are found without spin–orbit coupling, which would mix them, so the real states are combinations of them.", "The electrons with a U may settle in several states, and this is the lowest that a search found in this cell.", "The band gap is direct, at Γ. The valence bands are as high at K, to within 0.01 eV."]}, "run_times": {"relaxation_and_ground_state": ["The learned potential PET-OMat, first guess at the structure, which DFT may not use (15 atoms): 8 s on 4 vCPUs (AMD EPYC).", "r²SCAN+U single point, 12 runs: from 10 s (15 atoms, 36 k-points, light settings) to 3.0 min (15 atoms, 144 k-points, spin-polarised) on 4 vCPUs (Intel Xeon), summing to 8.5 min.", "r²SCAN+U single point, 4 runs (30 atoms, spin-polarised, light settings): from 18 s (24 k-points) to 34 s (18 k-points) on 16 vCPUs (Intel Xeon), summing to 98 s.", "r²SCAN+U search for the lowest filling of the orbitals, 2 runs (15 atoms, 18 k-points, spin-polarised, light settings): 31 s to 2.1 min each on 4 vCPUs (Intel Xeon).", "r²SCAN+U relaxation (15 atoms, 36 k-points, spin-polarised, 7 steps): 97 s on 4 vCPUs (Intel Xeon).", "r²SCAN+U single point with band energies, 2 runs (15 atoms, 144 k-points, spin-polarised): 62 s (bands at 7 k-points) and 76 s (bands at 39 k-points) on 16 vCPUs (Intel Xeon).", "r²SCAN+U single point with band energies (15 atoms, 36 k-points, bands at 9 k-points, spin-polarised): 78 s on 4 vCPUs (Intel Xeon).", "r²SCAN+U+SOC single point with band energies, 2 runs (15 atoms, 36 k-points): 87 s (bands at 9 k-points) and 7.0 min (with a search for the band edges over many further k-points) on 16 vCPUs (Intel Xeon).", "Together these used 4.2 vCPU-hours."]}}